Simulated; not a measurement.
{"material": "amorphous SiO₂/largely crystalline HfO₂ with an oxide layer of 50% In and 50% Nd", "family": "dipole layers between amorphous silica and largely crystalline hafnia", "design": {"dopant": "Nd", "codopant": "In", "share": 50}, "added_cations_1e14_per_cm2": {"In": 3.63, "Nd": 3.63}, "method": "Learned potentials made this structure. NEP89 quenched the two films, and PET-MAD relaxed them, and then, with every mass set to 25 u, melted the middle of the stack at 5000 K, held it at 3200 K for 4.5 ps, cooled it to 1400 K in 9 ps and then to 100 K, and relaxed it. r²SCAN in our DFT code at 500 eV (PAW, Γ point, dipole correction) then relaxed it for up to 12 steps, towards 0.12 eV/Å. Atoms tagged 0 stayed where the potentials put them, and those tagged 2 moved as one body. The undoped stacks' and crystalline oxides' values were calculated beforehand in our DFT code, with the same PAW files. A threshold shift is the vacuum step of a blank, which is the same stack with a layer of HfO₂, less this stack's. The learned potential is poor for open 4f shells, so it melted La in place of Nd, and only the DFT relaxation tells the two apart. There Nd is trivalent, with its 4f electrons held in the core, so their levels are left out of the gap.", "check_against_measurements": "This method missed its check: for six elements, differences between mean shifts were 0.32 V off, where 0.25 was allowed and predicting no change gives 0.44. That supports a large change's direction, and not its size. The other quantities are unchecked. No measured shift was compared for In. No measured shift was compared for Nd.", "limits": "There is no silicon channel, gate metal or fixed charge, and the layer was put at the interface by hand. The potentials have no explicit long-range electrostatics. PET-MAD's energies favour large dipoles more than r²SCAN's do, so it probably exaggerates differences between layers. The slab's free faces can set its gap. The melt's height is fixed by an assumed volume for each oxide, which the added thickness mostly repeats.", "note": "This is one small glass. Its step scatters from glass to glass by 0.6 to 1.2 V, depending on the layer, so only the mean of many is a prediction. A state's shares are as our DFT code divides it among the atoms, and another division would give other shares.", "caution": "Some of these results are doubtful; see the notes after them.", "zero_of_the_shifts": "The blank only adds HfO₂ to HfO₂, which should shift nothing, yet its vacuum step lies 0.26 ± 0.05 V from that of the stack with no layer, for an unknown cause. So the zero of these shifts is unsure by about that much, and those from the blank were mostly more negative than the measured ones.", "threshold_shift_of_all_cells_V": {"mean": -0.443, "standard_error": 0.072, "cells": 127, "mean_from_the_stack_with_no_layer": -0.181}, "r2SCAN": {"vacuum_step_hafnia_less_silica_eV": -1.186, "slab_gap_eV": 3.86, "highest_filled_state_shares": {"O": 0.95, "Si": 0.03, "Hf": 0.0, "Nd": 0.01, "In": 0.01}, "lowest_empty_state_shares": {"O": 0.58, "Si": 0.02, "Hf": 0.12, "Nd": 0.02, "In": 0.27}, "threshold_shift_V": 0.27, "largest_force_left_eV_per_angstrom": 0.061, "dopants": {"In": {"effective_coordination_number": 4.95, "oxygen_bond_angstrom": 2.142, "share_of_its_oxygens_on_Si": 0.33, "share_of_its_oxygens_on_Hf": 0.61}, "Nd": {"effective_coordination_number": 5.08, "oxygen_bond_angstrom": 2.38, "share_of_its_oxygens_on_Si": 0.4, "share_of_its_oxygens_on_Hf": 0.65}}, "Si_O_Si_bridges": 43, "oxygens_on_one_Si": 11, "O_O_bonds": 0}, "structure_from_the_learned_potentials": {"cell_angstrom": [10.5, 10.5, 30.0], "elements": "O O O O O O O O O O Si O O Si O Si O Si Si Si O O Si O Si Si O O O O O O O O O Si Si Si Si O O O O Si Si Si Si O O O O O O Si O Si Si Si O Si Si O O O Si O O O O O O O O O Hf O O Hf O O O O Hf Hf O Hf Hf O O O O O O O Hf Hf Hf O O O Hf O O O O Hf O O O O O Hf Hf O O O O Hf O O O Hf Hf O O Hf Hf O O O Hf O Hf O O Hf Hf O Hf O Hf O O O O O O O Nd In O O O O O In O In In Nd O Nd Nd O", "tags": "11111101011001100110110011000111111010000000110010101101010001010100000021221212222211112112111112211221111222121222221121212211222221111121221111111111111111111111", "positions_angstrom": [[1.845, 5.498, 12.271], [6.384, 10.363, 13.805], [9.695, 10.239, 11.303], [1.517, 0.491, 10.248], [10.08, 5.221, 11.529], [8.853, 1.211, 13.416], [4.453, 9.65, 7.189], [6.99, 7.992, 13.23], [8.537, 1.467, 6.74], [8.194, 6.899, 11.151], [2.922, 4.651, 11.471], [7.376, 3.233, 5.427], [0.946, 4.693, 7.429], [6.734, 8.946, 14.506], [5.796, 0.177, 11.08], [6.876, 3.673, 9.351], [5.668, 2.308, 6.952], [5.48, 0.614, 12.638], [1.517, 2.097, 10.736], [7.638, 4.477, 6.468], [7.679, 4.541, 10.421], [6.967, 2.11, 9.79], [7.037, 1.801, 6.213], [3.736, 7.984, 9.248], [10.095, 0.708, 12.6], [0.004, 10.323, 9.923], [4.227, 7.091, 6.841], [0.634, 2.072, 7.021], [2.06, 8.692, 7.322], [9.77, 5.373, 16.645], [2.704, 3.011, 11.448], [3.408, 5.427, 10.084], [3.939, 0.306, 13.008], [0.372, 2.009, 11.888], [0.457, 4.713, 14.241], [10.15, 5.696, 7.453], [10.425, 4.199, 15.675], [1.544, 3.213, 7.758], [5.978, 0.838, 9.6], [6.539, 0.26, 5.836], [0.088, 8.867, 9.155], [5.784, 6.479, 8.818], [7.687, 3.846, 7.966], [4.573, 2.698, 8.078], [5.092, 6.066, 12.725], [4.484, 6.658, 9.851], [0.469, 8.68, 7.573], [9.09, 5.178, 6.328], [4.899, 7.028, 11.4], [5.279, 3.87, 8.993], [4.362, 6.732, 14.005], [10.352, 9.984, 6.797], [0.605, 10.252, 13.47], [7.817, 6.694, 12.734], [9.738, 0.863, 8.928], [0.238, 5.82, 12.996], [5.798, 6.813, 7.211], [8.931, 5.604, 10.464], [4.536, 1.378, 9.034], [9.944, 0.983, 7.327], [3.575, 8.362, 7.659], [6.612, 5.578, 12.934], [6.461, 5.6, 6.382], [2.222, 8.982, 15.236], [6.073, 9.755, 7.052], [5.906, 2.123, 13.053], [9.519, 5.755, 8.946], [6.605, 8.215, 6.9], [3.15, 3.108, 7.418], [6.627, 10.364, 8.468], [1.504, 2.949, 9.346], [10.481, 7.232, 7.056], [4.719, 1.411, 22.755], [9.133, 3.174, 15.675], [1.216, 8.132, 24.145], [1.214, 9.386, 22.562], [1.511, 0.027, 18.586], [6.465, 5.547, 23.044], [1.935, 2.918, 19.12], [1.219, 6.66, 22.757], [6.465, 4.172, 24.515], [8.213, 9.388, 22.562], [9.966, 5.549, 23.045], [4.718, 2.88, 24.146], [4.736, 3.023, 18.621], [1.036, 4.191, 20.427], [3.01, 3.383, 17.451], [9.931, 5.364, 20.928], [8.216, 6.663, 22.755], [3.496, 7.535, 17.458], [9.993, 10.224, 20.849], [1.219, 4.134, 22.565], [6.286, 8.32, 20.187], [6.516, 5.339, 20.868], [4.665, 6.678, 16.087], [1.376, 9.579, 20.308], [4.735, 9.697, 20.435], [2.968, 1.732, 24.572], [2.966, 4.173, 24.523], [8.125, 0.364, 18.92], [8.079, 9.516, 20.419], [9.961, 1.734, 24.572], [2.968, 6.984, 24.573], [6.485, 0.203, 20.957], [8.342, 5.572, 18.849], [6.435, 1.63, 18.572], [2.917, 5.161, 20.85], [6.466, 9.424, 24.52], [8.217, 1.416, 22.746], [4.716, 6.662, 22.753], [0.899, 7.821, 19.398], [9.964, 0.298, 23.046], [4.919, 4.142, 20.377], [6.465, 6.981, 24.572], [9.966, 6.984, 24.571], [4.722, 9.387, 22.56], [4.713, 4.135, 22.564], [2.966, 0.298, 23.045], [4.98, 0.107, 18.655], [10.027, 8.06, 16.78], [1.215, 1.41, 22.762], [2.813, 6.69, 19.205], [4.718, 8.132, 24.144], [1.221, 5.454, 18.727], [2.966, 9.425, 24.514], [8.216, 2.882, 24.141], [8.259, 4.04, 20.299], [3.778, 4.818, 16.215], [8.216, 4.14, 22.559], [6.471, 1.731, 24.569], [8.215, 8.132, 24.146], [9.965, 4.175, 24.516], [6.468, 0.295, 23.044], [3.452, 1.868, 16.316], [6.336, 3.418, 15.503], [10.017, 6.756, 18.26], [8.491, 9.69, 17.142], [7.092, 0.815, 16.681], [1.216, 2.883, 24.149], [6.42, 6.2, 16.941], [2.967, 5.545, 23.049], [9.961, 9.425, 24.517], [8.534, 8.263, 18.82], [5.567, 8.53, 15.556], [3.003, 0.215, 20.967], [3.249, 8.297, 20.251], [9.986, 0.207, 16.593], [1.104, 3.432, 16.513], [4.344, 3.069, 14.393], [0.049, 8.742, 14.897], [8.177, 9.066, 15.228], [9.097, 6.279, 13.587], [9.937, 2.905, 20.212], [6.528, 2.834, 20.396], [4.638, 5.716, 19.09], [7.565, 1.835, 14.811], [0.763, 7.38, 13.387], [6.575, 6.684, 19.052], [7.699, 4.49, 16.738], [10.356, 1.86, 18.107], [4.291, 4.665, 12.419], [3.159, 10.072, 16.989], [2.686, 8.829, 13.094], [7.937, 3.079, 18.316]]}, "structure_after_r2SCAN": {"cell_angstrom": [10.5, 10.5, 30.0], "elements": "O O O O O O O O O O Si O O Si O Si O Si Si Si O O Si O Si Si O O O O O O O O O Si Si Si Si O O O O Si Si Si Si O O O O O O Si O Si Si Si O Si Si O O O Si O O O O O O O O O Hf O O Hf O O O O Hf Hf O Hf Hf O O O O O O O Hf Hf Hf O O O Hf O O O O Hf O O O O O Hf Hf O O O O Hf O O O Hf Hf O O Hf Hf O O O Hf O Hf O O Hf Hf O Hf O Hf O O O O O O O Nd In O O O O O In O In In Nd O Nd Nd O", "tags": "11111101011001100110110011000111111010000000110010101101010001010100000021221212222211112112111112211221111222121222221121212211222221111121221111111111111111111111", "positions_angstrom": [[1.894, 5.663, 12.041], [6.522, 10.463, 13.703], [9.751, 10.234, 11.281], [1.559, 0.506, 10.218], [10.109, 5.231, 11.482], [9.016, 1.072, 13.42], [4.453, 9.65, 7.189], [7.027, 8.047, 13.157], [8.537, 1.467, 6.74], [8.215, 6.918, 11.116], [2.961, 4.699, 11.396], [7.376, 3.233, 5.427], [0.946, 4.693, 7.429], [6.828, 9.048, 14.41], [5.814, 0.104, 11.03], [6.876, 3.673, 9.351], [5.668, 2.308, 6.952], [5.576, 0.658, 12.557], [1.571, 2.115, 10.72], [7.638, 4.477, 6.468], [7.676, 4.549, 10.418], [6.965, 2.11, 9.786], [7.037, 1.801, 6.213], [3.736, 7.984, 9.248], [10.237, 0.712, 12.524], [0.039, 10.332, 9.9], [4.227, 7.091, 6.841], [0.634, 2.072, 7.021], [2.06, 8.692, 7.322], [10.092, 5.465, 16.427], [2.751, 3.057, 11.425], [3.475, 5.41, 9.998], [4.049, 0.377, 12.998], [0.394, 2.068, 11.822], [0.717, 4.834, 14.056], [10.15, 5.696, 7.453], [10.673, 4.271, 15.46], [1.544, 3.213, 7.758], [5.978, 0.838, 9.6], [6.539, 0.26, 5.836], [0.088, 8.867, 9.155], [5.784, 6.479, 8.818], [7.687, 3.846, 7.966], [4.573, 2.698, 8.078], [5.142, 6.156, 12.651], [4.497, 6.666, 9.814], [0.469, 8.68, 7.573], [9.09, 5.178, 6.328], [4.935, 7.09, 11.328], [5.279, 3.87, 8.993], [4.412, 6.921, 13.861], [10.352, 9.984, 6.797], [0.887, 10.334, 13.268], [7.878, 6.744, 12.709], [9.738, 0.863, 8.928], [0.33, 5.935, 12.864], [5.798, 6.813, 7.211], [8.934, 5.607, 10.453], [4.536, 1.378, 9.034], [9.944, 0.983, 7.327], [3.575, 8.362, 7.659], [6.644, 5.642, 12.913], [6.461, 5.6, 6.382], [2.49, 9.019, 14.978], [6.073, 9.755, 7.052], [6.044, 2.182, 12.798], [9.519, 5.755, 8.946], [6.605, 8.215, 6.9], [3.15, 3.108, 7.418], [6.627, 10.364, 8.468], [1.504, 2.949, 9.346], [10.481, 7.232, 7.056], [5.082, 1.665, 22.335], [9.335, 3.335, 15.348], [1.58, 8.386, 23.724], [1.577, 9.64, 22.141], [1.904, 0.134, 18.153], [6.829, 5.802, 22.624], [2.219, 2.985, 18.835], [1.582, 6.915, 22.336], [6.828, 4.427, 24.094], [8.576, 9.642, 22.141], [10.329, 5.803, 22.624], [5.082, 3.134, 23.726], [5.014, 3.162, 18.331], [1.354, 4.345, 20.036], [3.278, 3.468, 17.175], [10.286, 5.612, 20.473], [8.579, 6.918, 22.334], [3.692, 7.726, 17.177], [10.381, 10.471, 20.428], [1.583, 4.389, 22.144], [6.616, 8.548, 19.822], [6.842, 5.594, 20.469], [4.832, 6.764, 15.89], [1.749, 9.751, 19.908], [5.059, 9.883, 20.032], [3.331, 1.987, 24.152], [3.329, 4.428, 24.102], [8.558, 0.584, 18.583], [8.445, 9.734, 20.05], [10.325, 1.988, 24.151], [3.332, 7.238, 24.152], [6.819, 0.472, 20.486], [8.599, 5.755, 18.472], [6.758, 1.77, 18.349], [3.27, 5.352, 20.457], [6.829, 9.678, 24.1], [8.58, 1.67, 22.326], [5.08, 6.917, 22.333], [1.232, 7.946, 19.119], [10.327, 0.552, 22.625], [5.25, 4.38, 19.989], [6.828, 7.236, 24.151], [10.33, 7.238, 24.15], [5.086, 9.641, 22.139], [5.077, 4.39, 22.143], [3.329, 0.552, 22.624], [5.278, 0.259, 18.256], [10.295, 8.167, 16.558], [1.579, 1.665, 22.341], [3.099, 6.876, 18.902], [5.081, 8.386, 23.724], [1.595, 5.566, 18.343], [3.33, 9.679, 24.093], [8.58, 3.136, 23.72], [8.566, 4.238, 19.896], [3.985, 4.896, 15.912], [8.58, 4.394, 22.138], [6.834, 1.985, 24.149], [8.579, 8.387, 23.725], [10.328, 4.43, 24.096], [6.832, 0.55, 22.624], [3.699, 1.973, 16.015], [6.522, 3.519, 15.274], [10.339, 6.842, 17.998], [8.786, 9.831, 16.867], [7.339, 0.915, 16.459], [1.58, 3.138, 23.728], [6.684, 6.373, 16.552], [3.33, 5.8, 22.629], [10.325, 9.679, 24.096], [8.859, 8.416, 18.561], [5.61, 8.717, 15.437], [3.349, 0.439, 20.558], [3.581, 8.481, 19.944], [10.27, 0.302, 16.217], [1.308, 3.422, 16.285], [4.561, 3.137, 14.177], [0.358, 8.917, 14.753], [8.267, 9.067, 15.113], [9.175, 6.312, 13.528], [10.236, 3.114, 19.818], [6.852, 3.078, 20.095], [4.963, 5.923, 18.653], [7.754, 1.966, 14.641], [0.818, 7.513, 13.186], [6.886, 6.921, 18.662], [7.949, 4.659, 16.395], [10.748, 1.868, 17.851], [4.31, 4.761, 12.381], [3.613, 10.178, 16.55], [2.83, 8.862, 12.849], [8.185, 3.252, 17.976]]}, "notes_on_the_results": {"known_limit": "Where our DFT code holds a lanthanide's 4f shell in the core, it uses pslibrary's PAW files with an added f projector. That projector was set by agreement with VASP, so a repeat in VASP isn't wholly independent. "}, "run_times": ["melt and quench of 2 cells with the learned potential PET-MAD, 64 runs (164 atoms): 2,757 to 4,960 s each on 4 vCPUs (AMD EPYC, Intel Xeon).", "r²SCAN relaxation in our DFT code, 127 runs (164 atoms): 118 to 1,465 s each on 16 vCPUs (AMD EPYC, Intel Xeon).", "HSE06 single point in our DFT code, 4 runs (164 atoms): 840 to 1,235 s each on 16 vCPUs (Intel Xeon)."]}